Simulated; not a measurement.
{"material": "amorphous SiO₂/largely crystalline HfO₂ with an oxide layer of 50% B and 50% Sr", "family": "dipole layers between amorphous silica and largely crystalline hafnia", "design": {"dopant": "B", "codopant": "Sr", "share": 50}, "added_cations_1e14_per_cm2": {"B": 3.63, "Sr": 3.63}, "method": "Learned potentials made this structure. NEP89 quenched the two films, and PET-MAD relaxed them, and then, with every mass set to 25 u, melted the middle of the stack at 5000 K, held it at 3200 K for 4.5 ps, cooled it to 1400 K in 9 ps and then to 100 K, and relaxed it. r²SCAN at 500 eV (PAW, Γ point, dipole correction) then relaxed it for up to 12 steps, towards 0.12 eV/Å. Atoms tagged 0 stayed where the potentials put them, and those tagged 2 moved as one body. The undoped stacks' and crystalline oxides' values were calculated beforehand in the DFT code, with the same PAW files. A threshold shift is the vacuum step of a blank, which is the same stack with a layer of HfO₂, less this stack's.", "check_against_measurements": "This method missed its check: for six elements, differences between mean shifts were 0.32 V off, where 0.25 was allowed and predicting no change gives 0.44. That supports a large change's direction, and not its size. The other quantities are unchecked. No measured shift was compared for B. Measured with Sr alone, in other stacks: the most negative of five caps of unknown dose (Kirsch et al., Applied Physics Letters, 2008), whose shifts were 0.25 to 0.6 V in size (Sivasubramani et al., VLSI Symposium 2007).", "limits": "There is no silicon channel, gate metal or fixed charge, and the layer was put at the interface by hand. The potentials have no explicit long-range electrostatics. PET-MAD's energies favour large dipoles more than r²SCAN's do, so it probably exaggerates differences between layers. The slab's free faces can set its gap. The melt's height is fixed by an assumed volume for each oxide, which the added thickness mostly repeats.", "note": "This is one small glass. Its step scatters from glass to glass by 0.6 to 1.2 V, depending on the layer, so only the mean of many is a prediction. A state's shares are as the DFT code divides it among the atoms, and another division would give other shares.", "zero_of_the_shifts": "The blank only adds HfO₂ to HfO₂, which should shift nothing, yet its vacuum step lies 0.26 ± 0.05 V from that of the stack with no layer, for an unknown cause. So the zero of these shifts is unsure by about that much, and those from the blank were mostly more negative than the measured ones.", "threshold_shift_of_all_cells_V": {"mean": -0.779, "standard_error": 0.09, "cells": 127, "mean_from_the_stack_with_no_layer": -0.516}, "r2SCAN": {"vacuum_step_hafnia_less_silica_eV": 0.318, "slab_gap_eV": 3.647, "highest_filled_state_shares": {"O": 0.95, "Si": 0.0, "Hf": 0.05, "B": 0.0, "Sr": 0.0}, "lowest_empty_state_shares": {"O": 0.69, "Si": 0.3, "Hf": 0.0, "B": 0.01, "Sr": 0.01}, "threshold_shift_V": -1.293, "largest_force_left_eV_per_angstrom": 0.095, "dopants": {"B": {"effective_coordination_number": 2.21, "oxygen_bond_angstrom": 1.287, "share_of_its_oxygens_on_Si": 0.0, "share_of_its_oxygens_on_Hf": 0.56}, "Sr": {"effective_coordination_number": 4.44, "oxygen_bond_angstrom": 2.467, "share_of_its_oxygens_on_Si": 0.23, "share_of_its_oxygens_on_Hf": 0.46}}, "Si_O_Si_bridges": 47, "oxygens_on_one_Si": 2, "O_O_bonds": 0}, "structure_from_the_learned_potentials": {"cell_angstrom": [10.5, 10.5, 29.0], "elements": "O O O O O O Si O Si Si Si O O O O O Si Si Si O O O O O O Si Si Si O O O Si O O O O Si O O O O Si O O O O Si Si O O Si Si O O Si O O O O O Si Si Si Si O O O Si O O O Si O O Hf O O Hf O Hf O O O Hf O Hf O O O O Hf O Hf Hf Hf Hf O O O O O O Hf O O O Hf O Hf O O O O Hf O O Hf Hf O O O Hf O O Hf O Hf O O O Hf Hf O O O Hf Hf O O O O Hf O O O B O Sr O Sr Sr O B O O O O O O B B Sr", "tags": "101110011011010001010010011000100001011110010000100011110011111001010101211122122221221112212111211211222111121122221212211221122111221221112221111111111111111111", "positions_angstrom": [[7.719, 2.64, 9.761], [5.072, 6.774, 6.478], [5.805, 5.808, 9.736], [7.99, 4.397, 11.731], [1.013, 8.13, 11.995], [7.881, 7.636, 6.14], [1.552, 8.604, 6.483], [5.879, 8.294, 10.851], [4.249, 5.36, 9.776], [4.148, 9.952, 6.315], [8.421, 0.214, 11.67], [3.655, 6.314, 10.981], [2.979, 3.093, 6.385], [3.578, 2.019, 12.335], [3.766, 5.393, 8.207], [9.77, 1.144, 8.572], [4.413, 2.364, 6.616], [5.989, 8.963, 12.346], [8.202, 1.289, 8.976], [4.063, 3.84, 10.34], [1.189, 4.68, 7.967], [5.832, 3.13, 6.308], [2.094, 10.412, 12.209], [2.469, 7.542, 7.347], [9.342, 5.638, 5.419], [0.809, 6.593, 11.58], [3.557, 0.493, 11.819], [9.357, 4.074, 5.866], [6.7, 7.83, 8.332], [0.802, 9.751, 7.346], [1.028, 6.54, 9.966], [0.252, 5.694, 8.828], [4.373, 0.968, 5.768], [9.897, 6.681, 7.827], [2.63, 5.498, 5.884], [8.008, 6.839, 10.414], [3.447, 0.871, 8.769], [8.337, 1.782, 12.116], [0.772, 9.848, 9.93], [5.962, 2.802, 11.827], [9.811, 6.119, 12.052], [7.42, 2.819, 6.588], [1.883, 1.278, 8.586], [4.149, 4.508, 12.864], [0.444, 3.66, 5.778], [4.423, 2.023, 8.205], [1.805, 4.212, 6.51], [0.62, 0.262, 8.586], [7.351, 9.832, 12.422], [3.784, 10.035, 7.908], [9.432, 7.019, 6.287], [6.34, 7.835, 6.754], [5.931, 8.038, 13.608], [9.658, 4.862, 9.725], [6.555, 7.244, 9.827], [1.703, 5.527, 12.393], [8.34, 2.939, 5.18], [7.462, 1.465, 7.521], [3.38, 6.862, 13.783], [3.836, 0.496, 10.26], [4.43, 3.299, 11.837], [8.799, 5.54, 10.911], [3.316, 5.886, 12.559], [3.541, 6.37, 6.933], [8.438, 3.956, 7.264], [8.01, 0.099, 10.069], [2.795, 9.296, 5.61], [7.477, 2.905, 11.332], [5.598, 9.187, 6.19], [9.903, 10.216, 12.071], [0.24, 7.899, 5.744], [0.815, 9.662, 11.529], [7.754, 3.08, 21.802], [3.644, 1.306, 20.142], [2.217, 6.604, 19.698], [0.831, 9.997, 18.168], [7.754, 10.081, 21.802], [3.916, 1.326, 22.299], [3.728, 3.101, 18.243], [1.25, 6.575, 23.394], [7.798, 1.328, 23.759], [10.282, 6.577, 22.0], [10.281, 3.077, 22.002], [7.582, 3.16, 19.706], [2.545, 4.826, 23.77], [1.25, 3.075, 23.395], [1.14, 1.274, 19.934], [6.334, 4.79, 20.04], [8.91, 1.47, 20.057], [7.797, 4.828, 23.757], [6.505, 3.075, 23.389], [3.619, 8.278, 20.098], [9.168, 4.826, 22.286], [2.203, 3.065, 19.66], [4.908, 4.85, 18.619], [7.418, 10.09, 19.669], [0.104, 1.326, 23.815], [1.149, 4.87, 19.711], [0.717, 2.991, 18.192], [5.358, 1.325, 23.82], [4.998, 1.284, 16.249], [6.399, 8.304, 19.87], [1.251, 10.075, 23.395], [0.104, 4.827, 23.816], [2.504, 6.579, 21.813], [6.104, 6.497, 18.136], [10.267, 4.926, 18.101], [8.902, 4.788, 20.098], [4.789, 1.222, 18.404], [10.28, 10.075, 22.003], [1.067, 8.316, 20.028], [3.56, 10.092, 18.205], [5.028, 10.076, 22.007], [6.504, 6.574, 23.388], [2.545, 1.329, 23.771], [5.357, 8.324, 23.82], [4.875, 8.308, 18.369], [9.168, 1.326, 22.287], [0.074, 2.338, 14.173], [2.503, 3.08, 21.812], [7.755, 6.579, 21.802], [7.518, 6.556, 19.679], [4.756, 8.165, 16.42], [2.545, 8.328, 23.768], [3.917, 8.325, 22.297], [8.882, 8.289, 20.173], [10.099, 8.337, 18.54], [5.358, 4.825, 23.82], [7.797, 8.327, 23.756], [6.881, 10.452, 15.242], [2.226, 10.029, 19.713], [10.224, 1.199, 18.427], [0.103, 8.324, 23.817], [5.029, 3.075, 22.007], [10.142, 1.102, 16.31], [6.505, 10.074, 23.389], [9.168, 8.325, 22.286], [8.862, 6.596, 18.163], [6.358, 1.46, 19.702], [6.059, 10.034, 18.12], [5.029, 6.575, 22.005], [3.916, 4.825, 22.298], [2.503, 10.082, 21.812], [3.634, 4.825, 20.207], [1.43, 8.585, 15.246], [5.993, 0.634, 15.783], [3.555, 6.372, 18.153], [9.458, 4.43, 14.313], [7.624, 4.093, 15.796], [3.753, 9.082, 14.596], [2.317, 6.275, 16.005], [4.701, 10.054, 12.483], [10.387, 1.713, 15.237], [8.817, 10.053, 18.283], [9.625, 8.439, 16.218], [8.644, 3.323, 17.863], [0.239, 5.008, 16.202], [0.926, 6.791, 18.042], [6.344, 3.444, 17.804], [0.265, 8.601, 15.708], [7.514, 3.64, 17.015], [7.061, 8.046, 15.777]]}, "structure_after_r2SCAN": {"cell_angstrom": [10.5, 10.5, 29.0], "elements": "O O O O O O Si O Si Si Si O O O O O Si Si Si O O O O O O Si Si Si O O O Si O O O O Si O O O O Si O O O O Si Si O O Si Si O O Si O O O O O Si Si Si Si O O O Si O O O Si O O Hf O O Hf O Hf O O O Hf O Hf O O O O Hf O Hf Hf Hf Hf O O O O O O Hf O O O Hf O Hf O O O O Hf O O Hf Hf O O O Hf O O Hf O Hf O O O Hf Hf O O O Hf Hf O O O O Hf O O O B O Sr O Sr Sr O B O O O O O O B B Sr", "tags": "101110011011010001010010011000100001011110010000100011110011111001010101211122122221221112212111211211222111121122221212211221122111221221112221111111111111111111", "positions_angstrom": [[7.727, 2.641, 9.751], [5.072, 6.774, 6.478], [5.812, 5.785, 9.714], [8.0, 4.381, 11.714], [0.997, 8.13, 11.977], [7.881, 7.636, 6.14], [1.552, 8.604, 6.483], [5.878, 8.276, 10.834], [4.252, 5.349, 9.778], [4.148, 9.952, 6.315], [8.4, 0.191, 11.663], [3.667, 6.321, 10.963], [2.979, 3.093, 6.385], [3.59, 2.002, 12.339], [3.766, 5.393, 8.207], [9.77, 1.144, 8.572], [4.413, 2.364, 6.616], [5.981, 8.917, 12.35], [8.202, 1.289, 8.976], [4.037, 3.83, 10.331], [1.189, 4.68, 7.967], [5.832, 3.13, 6.308], [2.088, 10.415, 12.179], [2.469, 7.542, 7.347], [9.342, 5.638, 5.419], [0.813, 6.592, 11.57], [3.566, 0.474, 11.819], [9.357, 4.074, 5.866], [6.7, 7.83, 8.332], [0.802, 9.751, 7.346], [1.026, 6.547, 9.951], [0.252, 5.694, 8.828], [4.373, 0.968, 5.768], [9.897, 6.681, 7.827], [2.63, 5.498, 5.884], [8.015, 6.816, 10.393], [3.447, 0.871, 8.769], [8.301, 1.756, 12.109], [0.774, 9.839, 9.915], [5.948, 2.809, 11.784], [9.819, 6.108, 12.036], [7.42, 2.819, 6.588], [1.883, 1.278, 8.586], [4.151, 4.515, 12.846], [0.444, 3.66, 5.778], [4.423, 2.023, 8.205], [1.805, 4.212, 6.51], [0.62, 0.262, 8.586], [7.344, 9.787, 12.401], [3.784, 10.035, 7.908], [9.432, 7.019, 6.287], [6.34, 7.835, 6.754], [5.937, 7.951, 13.576], [9.669, 4.847, 9.713], [6.557, 7.224, 9.826], [1.717, 5.515, 12.346], [8.34, 2.939, 5.18], [7.462, 1.465, 7.521], [3.356, 6.889, 13.75], [3.846, 0.498, 10.254], [4.416, 3.295, 11.833], [8.809, 5.523, 10.903], [3.322, 5.897, 12.546], [3.541, 6.37, 6.933], [8.438, 3.956, 7.264], [8.0, 0.093, 10.052], [2.795, 9.296, 5.61], [7.469, 2.895, 11.326], [5.598, 9.187, 6.19], [9.893, 10.216, 12.043], [0.24, 7.899, 5.744], [0.809, 9.662, 11.518], [7.668, 2.972, 21.773], [3.571, 1.192, 20.103], [2.158, 6.499, 19.68], [0.782, 9.891, 18.119], [7.668, 9.973, 21.774], [3.83, 1.218, 22.271], [3.695, 2.994, 18.222], [1.164, 6.468, 23.366], [7.712, 1.22, 23.731], [10.196, 6.47, 21.972], [10.196, 2.969, 21.974], [7.535, 3.064, 19.676], [2.459, 4.718, 23.742], [1.165, 2.968, 23.366], [1.068, 1.165, 19.902], [6.27, 4.682, 20.025], [8.841, 1.367, 20.009], [7.712, 4.72, 23.729], [6.419, 2.967, 23.36], [3.547, 8.177, 20.066], [9.082, 4.719, 22.258], [2.15, 2.958, 19.63], [4.865, 4.748, 18.606], [7.364, 9.99, 19.63], [0.018, 1.218, 23.786], [1.086, 4.766, 19.669], [0.684, 2.878, 18.149], [5.272, 1.217, 23.792], [4.947, 1.2, 16.221], [6.326, 8.207, 19.838], [1.165, 9.967, 23.366], [0.018, 4.719, 23.788], [2.418, 6.471, 21.784], [6.074, 6.396, 18.105], [10.241, 4.824, 18.062], [8.84, 4.684, 20.062], [4.725, 1.116, 18.384], [10.194, 9.968, 21.975], [0.991, 8.213, 20.007], [3.507, 9.981, 18.167], [4.943, 9.968, 21.979], [6.419, 6.467, 23.36], [2.459, 1.221, 23.743], [5.272, 8.217, 23.791], [4.813, 8.202, 18.365], [9.082, 1.218, 22.259], [0.022, 2.288, 14.147], [2.417, 2.972, 21.783], [7.669, 6.472, 21.773], [7.471, 6.454, 19.652], [4.682, 8.012, 16.4], [2.46, 8.22, 23.74], [3.831, 8.218, 22.269], [8.804, 8.184, 20.134], [10.052, 8.231, 18.522], [5.272, 4.718, 23.791], [7.711, 8.219, 23.728], [6.741, 10.274, 15.19], [2.161, 9.924, 19.684], [10.175, 1.093, 18.396], [0.018, 8.217, 23.788], [4.943, 2.968, 21.979], [10.092, 1.004, 16.257], [6.419, 9.967, 23.361], [9.082, 8.218, 22.258], [8.827, 6.492, 18.13], [6.295, 1.37, 19.647], [6.013, 9.926, 18.068], [4.943, 6.467, 21.977], [3.83, 4.718, 22.27], [2.417, 9.974, 21.784], [3.56, 4.715, 20.174], [1.402, 8.547, 15.205], [5.922, 0.508, 15.773], [3.522, 6.276, 18.15], [9.436, 4.412, 14.335], [7.601, 4.119, 15.779], [3.751, 9.093, 14.66], [2.336, 6.232, 16.009], [4.691, 10.011, 12.476], [10.335, 1.642, 15.202], [8.766, 9.938, 18.243], [9.598, 8.316, 16.161], [8.611, 3.258, 17.817], [0.258, 4.918, 16.163], [0.895, 6.702, 18.005], [6.317, 3.391, 17.75], [0.237, 8.53, 15.669], [7.489, 3.611, 16.985], [7.007, 7.851, 15.818]]}, "run_times": ["melt and quench of 2 cells with the learned potential PET-MAD, 64 runs (162 atoms): 2,868 to 6,389 s each on 4 vCPUs (AMD EPYC).", "r²SCAN relaxation, 128 runs (162 atoms): 114 to 1,656 s each on 16 vCPUs (AMD EPYC, Intel Xeon).", "HSE06 single point, 4 runs (162 atoms): 556 to 766 s each on 16 vCPUs (AMD EPYC, Intel Xeon)."]}